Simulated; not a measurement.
{"formula": "MnH2P3O10·2H2O", "space_group": "P2/c", "property": "altermagnetism and spin splitting", "method": {"name": "r²SCAN+U+rVV10 (U = 1.7 eV on Mn)", "program": "dft", "known_error": "Its classing of a given order agreed with a second analysis for all 137 antiferromagnets in our tests, and r²SCAN overstated the largest splitting by 40% in the one metal that we set against photoemission (Yang et al., arXiv:2405.12575)."}, "notes": ["These values belong to the calculated collinear order, which may well not be the real one, and another order would have others.", "A mean splitting is over a k-mesh with points where symmetry allows no splitting, which in our tests made it typically 5% too low, and can hide most of a small one.", "The remaining notes are on the crystal's structure and ground state.", "In our tests on oxides, the gap in r²SCAN with a U missed measured ones by 0.5 eV on average, and was about as often too wide as too narrow.", "r²SCAN+U+rVV10 can choose the wrong magnetic order, or give one to a crystal that really has none."], "caution": "Some of these results are doubtful; see the notes after them.", "structure": {"cell": {"a": 7.705, "b": 4.883, "c": 12.298, "beta": 97.25}, "sites": [["Mn", "2a", 0, 0, 0], ["H", "4g", 0.2926, 0.0704, 0.3562], ["H", "4g", 0.4989, 0.3705, 0.1376], ["H", "4g", 0.5181, 0.0492, 0.639], ["P", "2e", 0, 0.7529, 0.25], ["P", "4g", 0.2246, 0.4915, 0.0996], ["O", "4g", 0.0876, 0.0921, 0.846], ["O", "4g", 0.1406, 0.4512, 0.7104], ["O", "4g", 0.1439, 0.3207, 0.5097], ["O", "4g", 0.1986, 0.19, 0.0748], ["O", "4g", 0.4215, 0.45, 0.6275], ["O", "4g", 0.4131, 0.116, 0.3471]], "relaxed_in": "r²SCAN+U+rVV10 (U = 1.7 eV on Mn)", "starting_structure": "a calculated one from the Materials Project"}, "values": {"is_altermagnet": true, "largest_spin_moment_within_a_sphere_μB": 3.35, "wave_type": "d", "mean_splitting_in_the_top_1_eV_of_filled_states_eV": 0.006, "mean_splitting_in_the_bottom_1_eV_of_empty_states_eV": 0.0, "largest_splitting_in_those_filled_states_eV": 0.017, "is_clearly_below_other_sorts_of_order": false, "best_other_order_less_best_altermagnet_meV_per_magnetic_atom": 0.0}, "ground_state": {"method": "r²SCAN+U+rVV10", "program": "dft", "energy_above_hull_meV_per_atom": 20, "magnetic_order": "antiferromagnetic"}, "notes_on_the_results": {"notes": ["In the calculated order, spins are parallel out to 4.88 Å, and opposed in all of the Mn–Mn pairs at 6.15 Å and in none at 7.71 Å. The real crystal's pattern can be another.", "It is an altermagnet, of d-wave type. No translation or inversion takes one spin's atoms to the other's, but a twofold rotation does. So the two spins' bands are split, with a sign that changes across two surfaces through Γ. Of the orders that were searched, the best that isn't an altermagnet lies within 0.5 meV per Mn of it, which is too close to rank. That compares the best order of each sort on the structure and k-points of the search's rougher runs, and so leaves out what each gains by relaxing. An order that alternates from cell to cell is no altermagnet. For each of the 7 distinct ways to double the cell, the one that is most like this order was also run, with no atom moved from this order's own relaxed structure. The lowest of those, which alternates across the (100) planes, lies within 0.5 meV per Mn of it, which is too close to rank. The energy that is given for the best other order counts the lowest of the doubled cells too.", "The splittings leave out spin–orbit coupling, and are between each band and the same band of the other spin at its k-point. The largest splitting found in the top 1 eV of the filled states is 0.017 eV, between −0.03 and −0.01 eV from the valence top, at a point near k = (0, 0.19, 0.22). Bands are paired in order of energy, which understates a splitting where they cross. Here k is in the reciprocal axes of the conventional cell."]}, "run_times": {"this_property": ["r²SCAN+U+rVV10 single point, 8 runs (spin-polarised): from 32 s (44 atoms, 64 k-points) to 68 s (88 atoms, 32 k-points) on 16 vCPUs (AMD EPYC), summing to 7.0 min."]}}